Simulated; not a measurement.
{"formula": "CoPt5", "space_group": "Cmmm", "property": "Bader charges", "method": {"name": "r²SCAN, with Bader's analysis of the density", "program": "our DFT code", "known_error": "In our tests on over 100 crystals, our DFT code's and VASP's mean charges of an element differed by 0.01 e in the median, and by about 0.3 e at most, in perchlorates, where our DFT code's match a calculation with all the electrons."}, "notes": ["Sites are numbered by element in the order of the structure's list, and are given only where an element's atoms differ by 0.05 e or more.", "A Bader charge is not an oxidation state: in a salt it's usually smaller, and in an alloy it also counts how the atoms share the space.", "Our own script averages the atoms' charges, and gives any maximum of the density on a bond between two like atoms of a non-metal or metalloid to those atoms.", "Electrons between the atoms, as in an electride, count as an atom's unless the density has a maximum there.", "The values leave out spin–orbit coupling.", "The remaining notes are on the crystal's structure and ground state.", "r²SCAN can give a metal moments that are too large, or that the real one lacks, and can choose the wrong order."], "values": {"mean_charges_e": {"Co": 0.8, "Pt": -0.16}, "charges_of_unlike_sites_e": {"Pt1": -0.2, "Pt2": -0.15, "Pt3": -0.15}, "mean_basin_volumes_Å3": {"Co": 9.7, "Pt": 15.8}}, "structure": {"cell": {"a": 3.873, "b": 11.729, "c": 3.903}, "sites": [["Co", "2a", 0, 0, 0], ["Pt", "2c", 0.5, 0, 0.5], ["Pt", "4i", 0, 0.3399, 0], ["Pt", "4j", 0, 0.1651, 0.5]], "relaxed_in": "r²SCAN", "starting_structure": "a calculated one from the Alexandria database"}, "ground_state": {"method": "r²SCAN", "program": "our DFT code", "energy_above_hull_meV_per_atom": 0, "magnetic_order": "ferromagnetic"}, "run_times": {"this_property": ["Our DFT code, r²SCAN single point with Bader charges (6 atoms, 1,280 k-points, spin-polarised): 36 s on 16 vCPUs (Intel Xeon)."]}}